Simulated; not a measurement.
{"formula": "Tl2Cr2USe6", "space_group": "C2/m", "property": "electric field gradients and quadrupole couplings", "method": {"name": "r²SCAN+rVV10", "program": "dft", "known_error": "In our tests on 74 crystals, none a known magnet or with a U, 83 quadrupole couplings lay typically 10% from the measured ones, but small ones can be far off, and in four salts with nearly degenerate d orbitals Fe's Mössbauer splittings were mostly 1.6 to 3 times too large."}, "notes": ["The gradients are for atoms at rest. Vzz is the tensor's principal value of largest size. A coupling is the size of eQVzz/h, for the isotope's tabulated quadrupole moment Q (Stone, IAEA, INDC(NDS)-0833, 2021). A site's number counts its element's sites in the structure's order.", "Spin–orbit coupling is left out, which can move the gradients at and beside Tl and U. In our tests it moved some heavy elements' by next to nothing, and Bi's in Bi₂Se₃ by over half.", "We haven't compared a gradient at Tl with measurement, so the known error doesn't cover it.", "The gradients are those of the magnetic state, whose order, uneven filling of the orbitals or slight distortion can give a site a gradient or an asymmetry that the structure's symmetry forbids. Where it makes a site's atoms differ, the largest is given. An NQR line leaves out the hyperfine field of that order, which would split it.", "The remaining notes are on the crystal's structure and ground state.", "A partly filled 5f shell has several states in r²SCAN, and a calculation can end in one that is up to 0.1 eV per atom above the lowest, with another gap and another ranking of the magnetic orders.", "The ground state's moments on uranium are the spins alone, without the orbital moments that spin–orbit coupling brings. The real moments on uranium, and their order, may be quite different, or they may vanish.", "r²SCAN puts the filled 5f levels of uranium too high and the empty ones too low, so the real gap may be much wider than r²SCAN's.", "r²SCAN+rVV10 can choose the wrong magnetic order, or give one to a crystal that really has none."], "structure": {"cell": {"a": 6.538, "b": 11.518, "c": 8.007, "beta": 104.69}, "sites": [["Tl", "4g", 0, 0.1562, 0], ["Cr", "4h", 0, 0.3331, 0.5], ["U", "2c", 0, 0, 0.5], ["Se", "4i", 0.3055, 0, 0.3085], ["Se", "8j", 0.2383, 0.1806, 0.6914]], "relaxed_in": "r²SCAN+rVV10", "starting_structure": "a calculated one from the Alexandria database"}, "values": {"sites": {"Tl": {"Vzz_1e21_V_per_m2": -10.9, "asymmetry": 0.03}, "Cr": {"Vzz_1e21_V_per_m2": -0.76, "asymmetry": 0.24, "Vzz_axis": "at 51° to its shortest bond (to Se)", "isotope": "53Cr", "quadrupole_coupling_size_MHz": 2.75, "highest_NQR_line_MHz": 1.39}, "U": {"Vzz_1e21_V_per_m2": null}, "Se1": {"Vzz_1e21_V_per_m2": -13.4, "asymmetry": 0.09}, "Se2": {"Vzz_1e21_V_per_m2": -10.9, "asymmetry": 0.35}}}, "ground_state": {"method": "r²SCAN+rVV10", "program": "dft", "energy_above_hull_meV_per_atom": 29, "magnetic_order": "ferromagnetic"}, "notes_on_the_results": {"notes": ["In 10²¹ V/m², Vzz comes out as −9.12 (asymmetry 0.14) at U. That isn't given as a value, since the f shell may be partly filled, and this calculation can't be relied on for which of its orbitals are filled.", "By Löwdin's projections, Cr's d orbitals hold 4.73 electrons, and dxy + dx²−y² − (dxz + dyz)/2 − dz² is 0.00, with z along the axis of Vzz. These counts move charge from anions to cations, so they compare only between sites with like neighbours, and to about 0.03 electron. A positive imbalance makes Vzz more positive, but uneven p orbitals, which aren't counted, often outweigh it."]}, "run_times": {"this_property": ["r²SCAN+rVV10 single point with electric field gradients (11 atoms, 160 k-points, spin-polarised): 93 s on 16 vCPUs (Intel Xeon).", "r²SCAN+rVV10 single point (11 atoms, 160 k-points, spin-polarised): 1.8 min on 16 vCPUs (Intel Xeon).", "Together these used 54 vCPU-minutes."]}}